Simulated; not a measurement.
{"formula": "La4GaGe2", "space_group": "I-42d", "property": "optical response and colour of a metal", "method": {"name": "r²SCAN", "program": "dft", "known_error": "In our tests on 21 metals, its reflectance near 633 nm missed the measured one by 4 percentage points in the median, but by 19 to 28 in copper, TiN and AuAl₂, and in an earlier test by 38 in VN."}, "notes": ["The spectrum is that of independent particles, without local fields or spin–orbit coupling. The free electrons' damping isn't calculated, but taken as 0.1 eV. The transitions between bands are smeared by 0.1 eV, and their lifetimes, which would smooth peaks and dips, are left out.", "A reflectance is a flat surface's at normal incidence, and the colour is that of its mirror reflection in daylight. They and ε are means over polarisations. The film is free-standing and has that mean ε, and the sunlight is AM1.5G. The sphere is far smaller than the wavelength, and a value for a range is a mean over photon energy.", "r²SCAN misplaces the f levels of La, so the transitions from or to them are unreliable.", "The lowest plasmon is taken as the first energy at which ε₁ rises through zero with an ε₂ under 2, or under 5 if that zero is sharp. The strongest peak of energy loss can lie far higher. Over 8 eV ε₁ often grazes zero, so the plasmon can be many eV wide, and another zero could have counted. Its energy hasn't been tested against measurement."], "values": {"unscreened_plasma_energy_of_free_electrons_eV": 1.67, "polarisation_of_plasmon_and_onset": "none, as they are those of the mean ε", "lowest_plasmon_eV": 12.97, "interband_onset_eV": null, "reflectance_percent": {"450 nm": 46, "550 nm": 49, "633 nm": 48, "650 nm": 47}, "permittivity_at_633_nm": {"ε1": 3.0, "ε2": 16}, "interband_ε2": {"0.5 eV": 43, "0.75 eV": 36, "1 eV": 29, "1.25 eV": 24, "1.5 eV": 20, "2 eV": 16, "3 eV": 11, "5 eV": 8.0}, "colour_CIELAB": {"L*": 75, "a*": -1, "b*": 3, "C*": 3}, "sunlight_absorbed_by_an_opaque_piece_percent": 49, "daylight_through_a_10_nm_film_percent": 29, "width_of_hyperbolic_range_eV": 0.0, "absorption_of_a_small_sphere_in_water_um2_per_um3": {"400 to 700 nm": 18, "700 to 1350 nm": 6.2}, "mean_interband_ε2_from_800_to_2500_nm": 30}, "structure": {"cell": {"a": 9.379, "c": 9.41}, "sites": [["La", "16e", 0.0698, 0.18, 0.3087], ["Ga", "4a", 0, 0, 0], ["Ge", "8d", 0.374, 0.25, 0.125]], "relaxed_in": "r²SCAN", "starting_structure": "a calculated one from the Alexandria database"}, "ground_state": {"method": "r²SCAN", "program": "dft", "energy_above_hull_meV_per_atom": 54, "magnetic_order": "none"}, "notes_on_the_results": {"notes": ["The free electrons' plasma energy is 1.67 eV (1.7 across c and 1.6 along c). The mean ε₁ first rises through zero at 0.33 eV, but with an ε₂ of 54 that is too damped to count as a plasmon. The lowest zero that is sharp, or has little loss, is the plasmon at 12.97 eV.", "Up to 8 eV, the mean ε₂ of the transitions between bands has a local peak of 8.6 at 4.7 eV. It is already over 1 at 0.3 eV, the lowest energy that is looked at, so no onset is given. A clear window, in which it stays under 1 just above the plasmon, is looked for only where the plasmon lies under 5 eV.", "At 633 nm, depending on the polarisation, it reflects 45% across c and 52% along c, a contrast of 6 points by the unrounded values.", "The absorption of a small sphere of it in water has no strong, clear peak between 0.5 and 5 eV, but rises to 59 μm² per μm³ by 5 eV. The sphere's plasmon needs ε₁ near −3.5 and a small ε₂.", "From 1.99 eV to 2.70 eV, ε₁ is negative for one polarisation and positive for another, and that is the widest of several such stretches. But to count as hyperbolic it has to be larger in size than ε₂ in both, and no such range is 0.05 eV wide. Within that stretch it comes nearest at 2.20 eV, where ε is 2.5 + 16i across c and −1.8 + 15i along c."]}, "run_times": {"this_property": ["r²SCAN single point with independent-particle optics (14 atoms, 192 k-points, 294 bands, k·p interpolation between the k-points): 7.0 min on 4 vCPUs (AMD EPYC)."]}}